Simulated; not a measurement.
{"formula": "TaW", "space_group": "Fd-3m", "property": "core-level binding energy in X-ray photoemission", "of": {"line": "Ta 4f7/2"}, "method": {"name": "HSE06 without the valence electrons' spin–orbit coupling, with a core electron lifted to the Fermi level on one atom in a supercell of 32 atoms, and the valence electrons relaxed (ΔSCF)", "program": "dft", "known_error": "In our tests without moments, this calculation in HSE06 put 15 measured lines of elements past Ti too low by 0.4 to 2.8 eV, so only differences between one element's crystals should be set against measurements."}, "notes": ["By the DFT code's own estimate, its PAW data for the atom with the hole could move these energies by up to 0.25 eV.", "The energies are the calculation's own, with no measured line to set their scale. In the supercell, the DFT code's search for a lower state of the electrons was off. Satellites, vibrations and surfaces are left out."], "values": {"binding_energy_from_the_fermi_level_eV": 21.35, "counted_from": "the Fermi level"}, "structure": {"origin_choice": 2, "cell": {"a": 6.449}, "sites": [["Ta", "8a", 0.125, 0.125, 0.125], ["W", "8b", 0.375, 0.375, 0.375]], "relaxed_in": "r²SCAN", "starting_structure": "an ordered model of a disordered alloy, made by putting other elements into a structure from the Materials Project or the Crystallography Open Database and relaxing it with the learned potential PET-OMat"}, "ground_state": {"method": "r²SCAN", "program": "dft", "energy_above_hull_meV_per_atom": 39, "magnetic_order": "none"}, "notes_on_the_results": {"notes": ["The same calculation in plain r²SCAN gives 22.08 eV. Part of that difference is the core's own, and alike in all of the element's crystals.", "The remaining notes are on the crystal's structure and ground state.", "The crystal lies 39 meV per atom above another structure of this formula, one from OQMD in space group Imma."]}, "run_times": {"this_property": ["HSE06 single point (4 atoms, 8×8×8 k-mesh): 20 s on 16 vCPUs (Intel Xeon).", "HSE06 ΔSCF core-level binding energy from a ground state and a spin-polarised core-hole run (32 atoms, 4×4×4 k-mesh): 48 min on 16 vCPUs (AMD EPYC).", "r²SCAN single point (4 atoms, 8×8×8 k-mesh): 6 s on 4 vCPUs (AMD EPYC).", "r²SCAN ΔSCF core-level binding energy from a ground state and a spin-polarised core-hole run (32 atoms, 4×4×4 k-mesh): 44 s on 16 vCPUs (AMD EPYC).", "Together these used 13 vCPU-hours."]}}